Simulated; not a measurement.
{"formula": "HfZn3", "space_group": "Cmcm", "property": "plasma frequency and Fermi velocity", "method": {"name": "r²SCAN", "program": "The DFT code and BoltzTraP2 26.3.1", "known_error": "In our tests on 28 metals, its plasma frequencies missed the measured ones by 13% in the median and were mostly too high, most of all in the magnets Fe and FeSn, at 1.7 and 2.6 times the measured."}, "notes": ["BoltzTraP2 interpolated the bands from 283 irreducible k-points. The sums over the Fermi surface are at 300 K, without spin–orbit coupling. The plasma frequency is Drude's, unscreened. All electrons are taken to have one mean free path λ, which isn't calculated. Correlations that make electrons heavier are left out."], "values": {"plasma_frequency_eV": 4.75, "rms_fermi_velocity_1e5_m_per_s": 6.3, "resistivity_times_mean_free_path_1e-16_ohm_m2": 14.6, "lowest_plasma_frequency_eV": 3.88, "highest_plasma_frequency_eV": 5.5, "resistivity_times_mean_free_path_along_best_axis_1e-16_ohm_m2": 11.8, "resistivity_times_mean_free_path_along_worst_axis_1e-16_ohm_m2": 20.2}, "structure": {"cell": {"a": 6.081, "b": 9.642, "c": 4.284}, "sites": [["Hf", "4c", 0, 0.1423, 0.25], ["Zn", "4c", 0, 0.6718, 0.25], ["Zn", "8g", 0.2147, 0.4108, 0.25]], "relaxed_in": "r²SCAN", "starting_structure": "a calculated one from the Open Quantum Materials Database"}, "ground_state": {"method": "r²SCAN", "program": "dft", "energy_above_hull_meV_per_atom": 5, "magnetic_order": "none"}, "notes_on_the_results": {"notes": ["The plasma frequency is 5.50 eV along b, 4.72 along c and 3.88 along a, with a root mean square of 4.75. On their own k-mesh, these sums have 0.34 states per eV and atom at the Fermi level.", "The resistivity times λ is 11.8 × 10⁻¹⁶ Ω m² along b, 14.0 along c and 20.2 along a, with a harmonic mean of 14.6."]}, "run_times": {"this_property": ["r²SCAN single point with band energies (8 atoms, 360 k-points, bands at 105 k-points): 17 s on 4 vCPUs (AMD EPYC).", "r²SCAN single point with band energies, 2 runs (8 atoms, 360 k-points): 11 s (bands at 283 k-points) and 12 s (bands at 320 k-points) on 16 vCPUs (AMD EPYC).", "BoltzTraP2, band interpolation and Boltzmann transport, 2 runs (8 atoms, 5 bands): 6 s (105 irreducible k-points) and 7 s (283 irreducible k-points) on 4 vCPUs (AMD EPYC).", "Together these used 8.1 vCPU-minutes."]}}